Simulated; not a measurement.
{"series": "ZnO with n Mg on cation sites, in a cell of 48 formula units, with the dopants filling adjacent basal planes in turn, stress-free", "what_changes": "the number n", "about": "These values are gathered from the members' own records, and the series may have further members that aren't given here. A pair of members is compared in the methods that have both. The methods disagree on it if two put it in opposite orders, each by more than any stated margin, and it's otherwise too close to tell if one is within that margin. Signs are counted likewise. A percentage is null where the mean size is within the margin. Agreement between methods doesn't show that they're right.", "quantities": [{"quantity": "the rock salt phase's energy over the wurtzite phase's, in meV per formula unit", "methods_and_checks": ["DFT, from structures that the learned potential PET-MAD proposed. Each semilocal functional has its own relaxations, and any other method is a single point on those of r²SCAN+rVV10. Rock salt's cations are always quasi-random. The nearest checks against measurements follow, for r²SCAN+rVV10. The dopant's share past which rock salt is lower than wurtzite, against where it first appears in films: 33% off on 4 values (mark 25%). This missed our marks. It's 49% against 35 to 40% in AlScN, 37% against 58% in ZnMgO, and 19% against 30% in AlCrN."], "members": [{"member": "n = 0 (Zn48O48)", "r²SCAN+rVV10": 151.7, "r²SCAN": 205.9, "PBEsol": 224.2, "LDA": 216.7, "HSE06": 263.4, "RPA@r²SCAN": 161.8}, {"member": "n = 12 (Zn36Mg12O48)", "r²SCAN+rVV10": 46.8, "r²SCAN": 97.2, "PBEsol": 106.2, "LDA": 87.5, "HSE06": 150.1}, {"member": "n = 24 (Zn24Mg24O48)", "r²SCAN+rVV10": -59.8, "r²SCAN": -13.5, "PBEsol": -12.1, "LDA": -41.7, "HSE06": 33.8}], "agreement": {"margin": 2.0, "all methods": {"on_each_member's_sign": {"agree": 2, "disagree": 1}, "on_each_pair's_order": {"agree": 3, "disagree": 0}}, "r²SCAN against r²SCAN+rVV10": {"on_each_member's_sign": {"agree": 3, "disagree": 0}, "on_each_pair's_order": {"agree": 3, "disagree": 0}, "mean_difference": 50.3, "mean_absolute_difference_as_percent_of_the_mean_size": 58.4, "mean_absolute_difference_in_changes_between_members_as_percent_of_their_mean_size": 3.7}, "PBEsol against r²SCAN+rVV10": {"on_each_member's_sign": {"agree": 3, "disagree": 0}, "on_each_pair's_order": {"agree": 3, "disagree": 0}, "mean_difference": 59.9, "mean_absolute_difference_as_percent_of_the_mean_size": 69.5, "mean_absolute_difference_in_changes_between_members_as_percent_of_their_mean_size": 11.7}, "LDA against r²SCAN+rVV10": {"on_each_member's_sign": {"agree": 3, "disagree": 0}, "on_each_pair's_order": {"agree": 3, "disagree": 0}, "mean_difference": 41.3, "mean_absolute_difference_as_percent_of_the_mean_size": 47.9, "mean_absolute_difference_in_changes_between_members_as_percent_of_their_mean_size": 22.2}, "HSE06 against r²SCAN+rVV10": {"on_each_member's_sign": {"agree": 2, "disagree": 1}, "on_each_pair's_order": {"agree": 3, "disagree": 0}, "mean_difference": 103.0, "mean_absolute_difference_as_percent_of_the_mean_size": 119.5, "mean_absolute_difference_in_changes_between_members_as_percent_of_their_mean_size": 8.6}}}, {"quantity": "the wurtzite phase's gap, in eV", "methods_and_checks": ["DFT, from structures that the learned potential PET-MAD proposed. Each semilocal functional has its own relaxations, and any other method is a single point on those of r²SCAN+rVV10. The gap counts a defect's level. The nearest checks against measurements follow. The HSE06 gap, against AlScN, AlBN, AlYN and ZnMgO films: 12% off on 13 values (mark 10%); the changes are 39% off; 7 of 8 go the right way. This missed our marks."], "members": [{"member": "n = 0 (Zn48O48)", "r²SCAN+rVV10": 1.21, "r²SCAN": 1.26, "PBEsol": 0.72, "LDA": 0.81, "HSE06": 2.57, "G₀W₀@r²SCAN": 3.09}, {"member": "n = 12 (Zn36Mg12O48)", "r²SCAN+rVV10": 1.66, "r²SCAN": 1.7, "PBEsol": 1.14, "LDA": 1.24, "HSE06": 2.98}, {"member": "n = 24 (Zn24Mg24O48)", "r²SCAN+rVV10": 2.1, "r²SCAN": 2.14, "PBEsol": 1.56, "LDA": 1.66, "HSE06": 3.4}], "agreement": {"margin": 0.03, "all methods": {"on_each_member's_sign": {"agree": 3, "disagree": 0}, "on_each_pair's_order": {"agree": 3, "disagree": 0}}, "r²SCAN against r²SCAN+rVV10": {"on_each_member's_sign": {"agree": 3, "disagree": 0}, "on_each_pair's_order": {"agree": 3, "disagree": 0}, "mean_difference": 0.0433, "mean_absolute_difference_as_percent_of_the_mean_size": 2.6, "mean_absolute_difference_in_changes_between_members_as_percent_of_their_mean_size": 1.1}, "PBEsol against r²SCAN+rVV10": {"on_each_member's_sign": {"agree": 3, "disagree": 0}, "on_each_pair's_order": {"agree": 3, "disagree": 0}, "mean_difference": -0.517, "mean_absolute_difference_as_percent_of_the_mean_size": 31.2, "mean_absolute_difference_in_changes_between_members_as_percent_of_their_mean_size": 5.6}, "LDA against r²SCAN+rVV10": {"on_each_member's_sign": {"agree": 3, "disagree": 0}, "on_each_pair's_order": {"agree": 3, "disagree": 0}, "mean_difference": -0.42, "mean_absolute_difference_as_percent_of_the_mean_size": 25.4, "mean_absolute_difference_in_changes_between_members_as_percent_of_their_mean_size": 4.5}, "HSE06 against r²SCAN+rVV10": {"on_each_member's_sign": {"agree": 3, "disagree": 0}, "on_each_pair's_order": {"agree": 3, "disagree": 0}, "mean_difference": 1.33, "mean_absolute_difference_as_percent_of_the_mean_size": 80.1, "mean_absolute_difference_in_changes_between_members_as_percent_of_their_mean_size": 6.7}}}, {"quantity": "the barrier to uniform reversal by the layered hexagonal structure, in meV per formula unit", "methods_and_checks": ["DFT, from structures that the learned potential PET-MAD proposed. Each semilocal functional has its own relaxations, and any other method is a single point on those of r²SCAN+rVV10. A barrier is its top over the starting state, so it leaves out the larger climb from any lower structure on the way. Barriers have no measured values. The nearest checks against measurements follow, for r²SCAN+rVV10. The steepest slope of a uniform reversal's energy against its polarisation, in stress-free cells, against alloy films' coercive fields: 4.0 times as large on 9 values (mark 50%). This missed our marks. In clamped AlScN it's 6 times. Films switch by nuclei and moving walls. That slope's relative changes, against those of coercive fields: the changes are 39% off; 12 of 14 go the right way. This met our marks."], "members": [{"member": "n = 0 (Zn48O48)", "r²SCAN+rVV10": 107.6, "r²SCAN": 118.8, "PBEsol": 121.7, "LDA": 124.4, "HSE06": 131.2, "RPA@r²SCAN": 106.7}, {"member": "n = 12 (Zn36Mg12O48)", "r²SCAN+rVV10": 64.3, "r²SCAN": 73.3, "PBEsol": 73.0, "LDA": 71.1, "HSE06": 83.9}, {"member": "n = 24 (Zn24Mg24O48)", "r²SCAN+rVV10": 33.0, "r²SCAN": 39.3, "PBEsol": 37.4, "LDA": 33.9, "HSE06": 46.4}], "agreement": {"margin": 2.0, "all methods": {"on_each_member's_sign": {"agree": 3, "disagree": 0}, "on_each_pair's_order": {"agree": 3, "disagree": 0}}, "r²SCAN against r²SCAN+rVV10": {"on_each_member's_sign": {"agree": 3, "disagree": 0}, "on_each_pair's_order": {"agree": 3, "disagree": 0}, "mean_difference": 8.83, "mean_absolute_difference_as_percent_of_the_mean_size": 12.9, "mean_absolute_difference_in_changes_between_members_as_percent_of_their_mean_size": 6.6}, "PBEsol against r²SCAN+rVV10": {"on_each_member's_sign": {"agree": 3, "disagree": 0}, "on_each_pair's_order": {"agree": 3, "disagree": 0}, "mean_difference": 9.07, "mean_absolute_difference_as_percent_of_the_mean_size": 13.3, "mean_absolute_difference_in_changes_between_members_as_percent_of_their_mean_size": 13.0}, "LDA against r²SCAN+rVV10": {"on_each_member's_sign": {"agree": 3, "disagree": 0}, "on_each_pair's_order": {"agree": 3, "disagree": 0}, "mean_difference": 8.17, "mean_absolute_difference_as_percent_of_the_mean_size": 12.0, "mean_absolute_difference_in_changes_between_members_as_percent_of_their_mean_size": 21.3}, "HSE06 against r²SCAN+rVV10": {"on_each_member's_sign": {"agree": 3, "disagree": 0}, "on_each_pair's_order": {"agree": 3, "disagree": 0}, "mean_difference": 18.9, "mean_absolute_difference_as_percent_of_the_mean_size": 27.6, "mean_absolute_difference_in_changes_between_members_as_percent_of_their_mean_size": 13.7}}}, {"quantity": "the barrier on the lowest free path found, in meV per formula unit", "methods_and_checks": ["DFT, from structures that the learned potential PET-MAD proposed. Each semilocal functional has its own relaxations, and any other method is a single point on those of r²SCAN+rVV10. A barrier is its top over the starting state, so it leaves out the larger climb from any lower structure on the way. On a free path the rows of atoms needn't reverse in step, so its barrier depends on the cell's size. The main method is r²SCAN+rVV10. The other methods have only the saddle that is highest in the main one. Barriers have no measured values. The nearest checks against measurements follow, for r²SCAN+rVV10. The steepest slope of a uniform reversal's energy against its polarisation, in stress-free cells, against alloy films' coercive fields: 4.0 times as large on 9 values (mark 50%). This missed our marks. In clamped AlScN it's 6 times. Films switch by nuclei and moving walls. That slope's relative changes, against those of coercive fields: the changes are 39% off; 12 of 14 go the right way. This met our marks."], "members": [{"member": "n = 0 (Zn48O48)", "r²SCAN+rVV10": 66.9, "r²SCAN": 61.9, "PBEsol": 59.8, "LDA": 67.2, "HSE06": 55.7}, {"member": "n = 12 (Zn36Mg12O48)", "r²SCAN+rVV10": 61.5, "r²SCAN": 57.6, "PBEsol": 55.4, "LDA": 61.4, "HSE06": 53.3}, {"member": "n = 24 (Zn24Mg24O48)", "note": "Its rows are in step at its top.", "r²SCAN+rVV10": 33.0, "r²SCAN": 39.2, "PBEsol": 37.3, "LDA": 33.9, "HSE06": 46.4}], "agreement": {"margin": 2.0, "all methods": {"on_each_member's_sign": {"agree": 3, "disagree": 0}, "on_each_pair's_order": {"agree": 3, "disagree": 0}}, "r²SCAN against r²SCAN+rVV10": {"on_each_member's_sign": {"agree": 3, "disagree": 0}, "on_each_pair's_order": {"agree": 3, "disagree": 0}, "mean_difference": -0.9, "mean_absolute_difference_as_percent_of_the_mean_size": 9.4, "mean_absolute_difference_in_changes_between_members_as_percent_of_their_mean_size": 33.0}, "PBEsol against r²SCAN+rVV10": {"on_each_member's_sign": {"agree": 3, "disagree": 0}, "on_each_pair's_order": {"agree": 3, "disagree": 0}, "mean_difference": -2.97, "mean_absolute_difference_as_percent_of_the_mean_size": 10.8, "mean_absolute_difference_in_changes_between_members_as_percent_of_their_mean_size": 33.6}, "LDA against r²SCAN+rVV10": {"on_each_member's_sign": {"agree": 3, "disagree": 0}, "on_each_pair's_order": {"agree": 3, "disagree": 0}, "mean_difference": 0.367, "mean_absolute_difference_as_percent_of_the_mean_size": 0.8, "mean_absolute_difference_in_changes_between_members_as_percent_of_their_mean_size": 2.9}, "HSE06 against r²SCAN+rVV10": {"on_each_member's_sign": {"agree": 3, "disagree": 0}, "on_each_pair's_order": {"agree": 3, "disagree": 0}, "mean_difference": -2.0, "mean_absolute_difference_as_percent_of_the_mean_size": 20.3, "mean_absolute_difference_in_changes_between_members_as_percent_of_their_mean_size": 72.6}}}, {"quantity": "the polarisation that reverses by the layered hexagonal structure, in μC/cm²", "methods_and_checks": ["DFT, from structures that the learned potential PET-MAD proposed. Each semilocal functional has its own relaxations, and any other method is a single point on those of r²SCAN+rVV10. The nearest checks against measurements follow, for r²SCAN+rVV10. The polarisation, against the remanent one of AlScN, AlBN, AlYN, AlGdN, GaScN and ZnMgO films: 7% off on 15 values (mark 10%); the changes are 37% off; 6 of 6 go the right way. This met our marks."], "members": [{"member": "n = 0 (Zn48O48)", "r²SCAN+rVV10": 85.4, "r²SCAN": 84.9, "PBEsol": 85.6, "LDA": 88.3}, {"member": "n = 12 (Zn36Mg12O48)", "r²SCAN+rVV10": 82.7, "r²SCAN": 82.3, "PBEsol": 82.7, "LDA": 84.9}, {"member": "n = 24 (Zn24Mg24O48)", "r²SCAN+rVV10": 79.8, "r²SCAN": 79.8, "PBEsol": 79.6, "LDA": 81.6}], "agreement": {"margin": 0.3, "all methods": {"on_each_member's_sign": {"agree": 3, "disagree": 0}, "on_each_pair's_order": {"agree": 3, "disagree": 0}}, "r²SCAN against r²SCAN+rVV10": {"on_each_member's_sign": {"agree": 3, "disagree": 0}, "on_each_pair's_order": {"agree": 3, "disagree": 0}, "mean_difference": -0.3, "mean_absolute_difference_as_percent_of_the_mean_size": 0.4, "mean_absolute_difference_in_changes_between_members_as_percent_of_their_mean_size": 8.9}, "PBEsol against r²SCAN+rVV10": {"on_each_member's_sign": {"agree": 3, "disagree": 0}, "on_each_pair's_order": {"agree": 3, "disagree": 0}, "mean_difference": 0.0, "mean_absolute_difference_as_percent_of_the_mean_size": 0.2, "mean_absolute_difference_in_changes_between_members_as_percent_of_their_mean_size": 7.1}, "LDA against r²SCAN+rVV10": {"on_each_member's_sign": {"agree": 3, "disagree": 0}, "on_each_pair's_order": {"agree": 3, "disagree": 0}, "mean_difference": 2.3, "mean_absolute_difference_as_percent_of_the_mean_size": 2.8, "mean_absolute_difference_in_changes_between_members_as_percent_of_their_mean_size": 19.6}}}]}